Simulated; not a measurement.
{"material": "amorphous P₀.₉Y₀.₁O₂.₄ on GaN", "family": "amorphous insulators on GaN and silicon carbide", "design": {"channel": "GaN", "host": "P", "guest": "Y", "share": 0.1, "nitrogen": 0}, "what": "one periodic stack of amorphous P₀.₉Y₀.₁O₂.₄ and GaN(0001), with two interfaces", "formula": "Ga120Y3H18N120O86P29", "method": "Quenched from the melt with the learned potential PET-MAD, and partly relaxed in r²SCAN with the channel's inner planes held. The barriers use this stack's line-up, HSE06 edges for the channel, and dielectric-dependent PBE0 edges for the vibrating glass. The channel is two mirrored halves, whose backs are capped with hydrogen and face each other across a gap.", "check_against_measurements": {"summary": "Barriers for holes were compared with 18 photoemission values from three groups, mostly of simple oxides on GaN. A change of insulator within one group's values was 0.63 eV off, against 1.03 eV for predicting no change, but among the metal oxides alone it was hardly better than predicting no change. Barriers for electrons failed the same check (1.6 eV off, no better than no change), and oxynitrides, the interface's own dipole and the other properties are unchecked.", "properties": {"barrier for holes": {"bar": "missed, with an error in a change of 0.63 eV, where 0.5 was allowed and predicting no change gives 1.03", "least_change_taken_as_resolved": "0.65 eV"}}, "failed": {"barrier for electrons": "an error in a change of 1.63 eV, against a bar of 0.50 and 1.60 for predicting no change"}}, "known_limit": "Against 12 measured cases on GaN and SiC, ten of this method's conduction edges were within about 0.8 eV, as often high as low. MgO's was about 3 eV too low, and that of an oxide of Al and Ti 1.5 eV too high. So a change in the barrier for electrons between insulators was no better than predicting none.", "caveats": ["By our own rule, a cell is partly crystallised if its cations' strongest Bragg peak is over half a perfect crystal's. Glassy ones have 0.15 to 0.4 of it, and some lie between.", "The hybrid's gaps of these glasses can miss those of real films by about 2 eV either way. Silica's is 9.9 eV against a measured 8.9 (Afanas'ev and Stesmans, 2000), and MgO's barriers on GaN are 2.3 eV for holes and 0.1 for electrons, against a measured 1.2 and 2.8 (Supardan and colleagues, 2019)."], "quench_ps": 13.8, "partly_crystallised": false, "strongest_bragg_peak_of_the_cations": 0.307, "barriers_ev": {"electrons": 4.986, "holes": 0.901}, "r2scan_gap_at_one_k_point_ev": 0.867, "largest_force_left_ev_angstrom": 0.242, "structure_from_learned_potential": {"lattice_angstrom": [[9.567, 5.524, 0.0], [-9.567, 5.524, 0.0], [0.0, 0.0, 48.949]], "sites_fractional": [["Ga", 0.001, 0.5053, 0.5708], ["Ga", 0.1646, 0.834, 0.5699], ["Ga", 0.0035, 0.0021, 0.5701], ["Ga", 0.1694, 0.3341, 0.5705], ["Ga", 0.3323, 0.6625, 0.5708], ["Ga", 0.3315, 0.1654, 0.5695], ["Ga", 0.4983, 0.4946, 0.5727], ["Ga", 0.6771, 0.8368, 0.5757], ["Ga", 0.4903, 0.99, 0.5761], ["Ga", 0.6558, 0.3285, 0.5761], ["Ga", 0.8348, 0.67, 0.5739], ["Ga", 0.8431, 0.1752, 0.5759], ["N", 0.1694, 0.6696, 0.5582], ["N", 0.3357, 0.9994, 0.5592], ["N", 0.1665, 0.167, 0.5578], ["N", 0.3361, 0.4986, 0.5587], ["N", 0.5052, 0.8319, 0.5624], ["N", 0.5003, 0.3316, 0.5583], ["N", 0.6653, 0.6659, 0.5613], ["N", 0.8354, 0.0069, 0.5606], ["N", 0.6651, 0.1624, 0.5648], ["N", 0.8267, 0.4967, 0.5622], ["N", 0.9981, 0.8318, 0.5582], ["N", 0.0019, 0.3382, 0.5596], ["Ga", 0.1671, 0.667, 0.519], ["Ga", 0.3345, 1.0, 0.5195], ["Ga", 0.1666, 0.1665, 0.5187], ["Ga", 0.3342, 0.4995, 0.5193], ["Ga", 0.5018, 0.8339, 0.521], ["Ga", 0.5009, 0.3338, 0.5194], ["Ga", 0.6664, 0.6669, 0.5209], ["Ga", 0.8328, 0.0012, 0.5205], ["Ga", 0.6664, 0.1662, 0.5219], ["Ga", 0.8311, 0.4994, 0.5209], ["Ga", 0.9993, 0.8326, 0.5191], ["Ga", 0.9997, 0.3333, 0.5198], ["N", 0.0, 0.5, 0.5071], ["N", 0.1667, 0.8333, 0.5071], ["N", 0.0, 0.0, 0.5071], ["N", 0.1667, 0.3333, 0.5071], ["N", 0.3333, 0.6667, 0.5071], ["N", 0.3333, 0.1667, 0.5071], ["N", 0.5, 0.5, 0.5071], ["N", 0.6667, 0.8333, 0.5071], ["N", 0.5, 0.0, 0.5071], ["N", 0.6667, 0.3333, 0.5071], ["N", 0.8333, 0.6667, 0.5071], ["N", 0.8333, 0.1667, 0.5071], ["Ga", 0.0, 0.5, 0.4671], ["Ga", 0.1667, 0.8333, 0.4671], ["Ga", 0.0, 0.0, 0.4671], ["Ga", 0.1667, 0.3333, 0.4671], ["Ga", 0.3333, 0.6667, 0.4671], ["Ga", 0.3333, 0.1667, 0.4671], ["Ga", 0.5, 0.5, 0.4671], ["Ga", 0.6667, 0.8333, 0.4671], ["Ga", 0.5, 0.0, 0.4671], ["Ga", 0.6667, 0.3333, 0.4671], ["Ga", 0.8333, 0.6667, 0.4671], ["Ga", 0.8333, 0.1667, 0.4671], ["N", 0.1667, 0.6667, 0.454], ["N", 0.3333, 1.0, 0.454], ["N", 0.1667, 0.1667, 0.454], ["N", 0.3333, 0.5, 0.454], ["N", 0.5, 0.8333, 0.454], ["N", 0.5, 0.3333, 0.454], ["N", 0.6667, 0.6667, 0.454], ["N", 0.8333, 1.0, 0.454], ["N", 0.6667, 0.1667, 0.454], ["N", 0.8333, 0.5, 0.454], ["N", 0.0, 0.8333, 0.454], ["N", 1.0, 0.3333, 0.454], ["Ga", 0.1667, 0.6667, 0.414], ["Ga", 0.3333, 1.0, 0.414], ["Ga", 0.1667, 0.1667, 0.414], ["Ga", 0.3333, 0.5, 0.414], ["Ga", 0.5, 0.8333, 0.414], ["Ga", 0.5, 0.3333, 0.414], ["Ga", 0.6667, 0.6667, 0.414], ["Ga", 0.8333, 1.0, 0.414], ["Ga", 0.6667, 0.1667, 0.414], ["Ga", 0.8333, 0.5, 0.414], ["Ga", 0.0, 0.8333, 0.414], ["Ga", 1.0, 0.3333, 0.414], ["N", 0.0, 0.5, 0.4009], ["N", 0.1667, 0.8333, 0.4009], ["N", 0.0, 0.0, 0.4009], ["N", 0.1667, 0.3333, 0.4009], ["N", 0.3333, 0.6667, 0.4009], ["N", 0.3333, 0.1667, 0.4009], ["N", 0.5, 0.5, 0.4009], ["N", 0.6667, 0.8333, 0.4009], ["N", 0.5, 0.0, 0.4009], ["N", 0.6667, 0.3333, 0.4009], ["N", 0.8333, 0.6667, 0.4009], ["N", 0.8333, 0.1667, 0.4009], ["Ga", 0.0, 0.5, 0.361], ["Ga", 0.1667, 0.8333, 0.361], ["Ga", 0.0, 0.0, 0.361], ["Ga", 0.1667, 0.3333, 0.361], ["Ga", 0.3333, 0.6667, 0.361], ["Ga", 0.3333, 0.1667, 0.361], ["Ga", 0.5, 0.5, 0.361], ["Ga", 0.6667, 0.8333, 0.361], ["Ga", 0.5, 0.0, 0.361], ["Ga", 0.6667, 0.3333, 0.361], ["Ga", 0.8333, 0.6667, 0.361], ["Ga", 0.8333, 0.1667, 0.361], ["N", 0.1667, 0.6667, 0.3479], ["N", 0.3333, 1.0, 0.3479], ["N", 0.1667, 0.1667, 0.3479], ["N", 0.3333, 0.5, 0.3479], ["N", 0.5, 0.8333, 0.3479], ["N", 0.5, 0.3333, 0.3479], ["N", 0.6667, 0.6667, 0.3479], ["N", 0.8333, 1.0, 0.3479], ["N", 0.6667, 0.1667, 0.3479], ["N", 0.8333, 0.5, 0.3479], ["N", 0.0, 0.8333, 0.3479], ["N", 1.0, 0.3333, 0.3479], ["H", 0.3333, 1.0, 0.327], ["H", 0.1667, 0.1667, 0.327], ["H", 0.3333, 0.5, 0.327], ["H", 0.5, 0.8333, 0.327], ["H", 0.6667, 0.6667, 0.327], ["H", 0.6667, 0.1667, 0.327], ["H", 0.8333, 0.5, 0.327], ["H", 0.0, 0.8333, 0.327], ["H", 1.0, 0.3333, 0.327], ["Ga", 0.0029, 0.5008, 0.0005], ["Ga", 0.1666, 0.8282, 0.0019], ["Ga", 0.0057, 0.0011, 0.9997], ["Ga", 0.1702, 0.3348, 0.998], ["Ga", 0.3299, 0.6667, 0.9991], ["Ga", 0.3335, 0.1634, 0.0], ["Ga", 0.5002, 0.4973, 0.0005], ["Ga", 0.6687, 0.8292, 0.0029], ["Ga", 0.505, 0.9957, 0.9985], ["Ga", 0.6666, 0.3311, 0.0023], ["Ga", 0.8336, 0.662, 0.0], ["Ga", 0.835, 0.1622, 0.0004], ["N", 0.1672, 0.6635, 0.0153], ["N", 0.3382, 0.9973, 0.0121], ["N", 0.1696, 0.1696, 0.0129], ["N", 0.3349, 0.5013, 0.0118], ["N", 0.4992, 0.8294, 0.0132], ["N", 0.497, 0.3293, 0.0138], ["N", 0.6676, 0.6623, 0.0137], ["N", 0.8387, 0.9981, 0.0139], ["N", 0.6678, 0.1639, 0.0127], ["N", 0.8355, 0.4976, 0.0138], ["N", 0.9985, 0.8309, 0.0127], ["N", 0.0015, 0.3305, 0.0116], ["Ga", 0.167, 0.6661, 0.0538], ["Ga", 0.3347, 0.9999, 0.0526], ["Ga", 0.1672, 0.1676, 0.0527], ["Ga", 0.3334, 0.5005, 0.0523], ["Ga", 0.4988, 0.8326, 0.0529], ["Ga", 0.499, 0.3327, 0.0533], ["Ga", 0.6669, 0.6658, 0.0534], ["Ga", 0.8349, 0.0002, 0.0534], ["Ga", 0.6665, 0.1657, 0.0529], ["Ga", 0.8344, 0.5003, 0.0533], ["Ga", 0.9993, 0.833, 0.0529], ["Ga", 0.0007, 0.3331, 0.0524], ["N", 0.0, 0.5, 0.0661], ["N", 0.1667, 0.8333, 0.0661], ["N", 0.0, 0.0, 0.0661], ["N", 0.1667, 0.3333, 0.0661], ["N", 0.3333, 0.6667, 0.0661], ["N", 0.3333, 0.1667, 0.0661], ["N", 0.5, 0.5, 0.0661], ["N", 0.6667, 0.8333, 0.0661], ["N", 0.5, 0.0, 0.0661], ["N", 0.6667, 0.3333, 0.0661], ["N", 0.8333, 0.6667, 0.0661], ["N", 0.8333, 0.1667, 0.0661], ["Ga", 0.0, 0.5, 0.1061], ["Ga", 0.1667, 0.8333, 0.1061], ["Ga", 0.0, 0.0, 0.1061], ["Ga", 0.1667, 0.3333, 0.1061], ["Ga", 0.3333, 0.6667, 0.1061], ["Ga", 0.3333, 0.1667, 0.1061], ["Ga", 0.5, 0.5, 0.1061], ["Ga", 0.6667, 0.8333, 0.1061], ["Ga", 0.5, 0.0, 0.1061], ["Ga", 0.6667, 0.3333, 0.1061], ["Ga", 0.8333, 0.6667, 0.1061], ["Ga", 0.8333, 0.1667, 0.1061], ["N", 0.1667, 0.6667, 0.1192], ["N", 0.3333, 1.0, 0.1192], ["N", 0.1667, 0.1667, 0.1192], ["N", 0.3333, 0.5, 0.1192], ["N", 0.5, 0.8333, 0.1192], ["N", 0.5, 0.3333, 0.1192], ["N", 0.6667, 0.6667, 0.1192], ["N", 0.8333, 1.0, 0.1192], ["N", 0.6667, 0.1667, 0.1192], ["N", 0.8333, 0.5, 0.1192], ["N", 0.0, 0.8333, 0.1192], ["N", 1.0, 0.3333, 0.1192], ["Ga", 0.1667, 0.6667, 0.1592], ["Ga", 0.3333, 1.0, 0.1592], ["Ga", 0.1667, 0.1667, 0.1592], ["Ga", 0.3333, 0.5, 0.1592], ["Ga", 0.5, 0.8333, 0.1592], ["Ga", 0.5, 0.3333, 0.1592], ["Ga", 0.6667, 0.6667, 0.1592], ["Ga", 0.8333, 1.0, 0.1592], ["Ga", 0.6667, 0.1667, 0.1592], ["Ga", 0.8333, 0.5, 0.1592], ["Ga", 0.0, 0.8333, 0.1592], ["Ga", 1.0, 0.3333, 0.1592], ["N", 0.0, 0.5, 0.1723], ["N", 0.1667, 0.8333, 0.1723], ["N", 0.0, 0.0, 0.1723], ["N", 0.1667, 0.3333, 0.1723], ["N", 0.3333, 0.6667, 0.1723], ["N", 0.3333, 0.1667, 0.1723], ["N", 0.5, 0.5, 0.1723], ["N", 0.6667, 0.8333, 0.1723], ["N", 0.5, 0.0, 0.1723], ["N", 0.6667, 0.3333, 0.1723], ["N", 0.8333, 0.6667, 0.1723], ["N", 0.8333, 0.1667, 0.1723], ["Ga", 0.0, 0.5, 0.2122], ["Ga", 0.1667, 0.8333, 0.2122], ["Ga", 0.0, 0.0, 0.2122], ["Ga", 0.1667, 0.3333, 0.2122], ["Ga", 0.3333, 0.6667, 0.2122], ["Ga", 0.3333, 0.1667, 0.2122], ["Ga", 0.5, 0.5, 0.2122], ["Ga", 0.6667, 0.8333, 0.2122], ["Ga", 0.5, 0.0, 0.2122], ["Ga", 0.6667, 0.3333, 0.2122], ["Ga", 0.8333, 0.6667, 0.2122], ["Ga", 0.8333, 0.1667, 0.2122], ["N", 0.1667, 0.6667, 0.2253], ["N", 0.3333, 1.0, 0.2253], ["N", 0.1667, 0.1667, 0.2253], ["N", 0.3333, 0.5, 0.2253], ["N", 0.5, 0.8333, 0.2253], ["N", 0.5, 0.3333, 0.2253], ["N", 0.6667, 0.6667, 0.2253], ["N", 0.8333, 1.0, 0.2253], ["N", 0.6667, 0.1667, 0.2253], ["N", 0.8333, 0.5, 0.2253], ["N", 0.0, 0.8333, 0.2253], ["N", 1.0, 0.3333, 0.2253], ["H", 0.3333, 1.0, 0.2461], ["H", 0.1667, 0.1667, 0.2461], ["H", 0.3333, 0.5, 0.2461], ["H", 0.5, 0.8333, 0.2461], ["H", 0.6667, 0.6667, 0.2461], ["H", 0.6667, 0.1667, 0.2461], ["H", 0.8333, 0.5, 0.2461], ["H", 0.0, 0.8333, 0.2461], ["H", 1.0, 0.3333, 0.2461], ["O", 0.0436, 0.1973, 0.6518], ["O", 0.328, 0.1752, 0.6069], ["O", 0.1508, 0.1505, 0.7874], ["P", 0.6999, 0.5609, 0.8315], ["O", 0.8995, 0.9394, 0.8202], ["P", 0.9419, 0.8455, 0.833], ["O", 0.6532, 0.4697, 0.9223], ["O", 0.143, 0.6788, 0.9219], ["P", 0.6852, 0.9809, 0.9538], ["O", 0.8315, 0.6882, 0.8209], ["O", 0.6779, 0.848, 0.9655], ["O", 0.5258, 0.8649, 0.7815], ["P", 0.6577, 0.484, 0.9541], ["O", 0.2864, 0.4383, 0.9114], ["P", 0.4785, 0.0553, 0.8281], ["O", 0.0605, 0.3669, 0.7253], ["P", 0.5867, 0.6909, 0.8665], ["O", 0.8625, 0.5695, 0.8927], ["P", 0.1068, 0.3606, 0.8358], ["O", 0.524, 0.7503, 0.7356], ["P", 0.5763, 0.4354, 0.7788], ["O", 0.7309, 0.0854, 0.7953], ["O", 0.324, 0.0031, 0.8359], ["O", 0.4055, 0.2824, 0.6504], ["O", 0.2855, 0.961, 0.6504], ["O", 0.2956, 0.6801, 0.9622], ["O", 0.6461, 0.5867, 0.8593], ["P", 0.1423, 0.3039, 0.7375], ["O", 0.2402, 0.8516, 0.7172], ["O", 0.8173, 0.0029, 0.8791], ["O", 0.6514, 0.3519, 0.9654], ["O", 0.2446, 0.3669, 0.817], ["O", 0.061, 0.5973, 0.7343], ["O", 0.5903, 0.3045, 0.6127], ["P", 0.2011, 0.8356, 0.8341], ["P", 0.4557, 0.7287, 0.7623], ["P", 0.1606, 0.3183, 0.9308], ["O", 0.2324, 0.6134, 0.7067], ["O", 0.7935, 0.6169, 0.9627], ["O", 0.0281, 0.5532, 0.6078], ["P", 0.0426, 0.2819, 0.6283], ["O", 0.0501, 0.021, 0.9627], ["O", 0.7396, 0.8614, 0.6125], ["O", 0.1434, 0.7904, 0.9655], ["O", 0.3682, 0.3348, 0.8726], ["O", 0.2786, 0.5944, 0.6062], ["P", 0.6859, 0.3068, 0.8528], ["P", 0.318, 0.429, 0.8802], ["O", 0.3137, 0.1368, 0.9626], ["P", 0.07, 0.5057, 0.7104], ["O", 0.4893, 0.0575, 0.7968], ["P", 0.6021, 0.0308, 0.7775], ["O", 0.0245, 0.2868, 0.9209], ["O", 0.0819, 0.8662, 0.821], ["P", 0.3014, 0.183, 0.7151], ["P", 0.7809, 0.9106, 0.9031], ["O", 0.4704, 0.4451, 0.6093], ["O", 0.6307, 0.3424, 0.7845], ["P", 0.1564, 0.5758, 0.6235], ["O", 0.0375, 0.1463, 0.7432], ["O", 0.0332, 0.5282, 0.9637], ["P", 0.279, 0.8695, 0.6277], ["O", 0.162, 0.7931, 0.8633], ["O", 0.5836, 0.5113, 0.8109], ["O", 0.7485, 0.4543, 0.8376], ["O", 0.2639, 0.3187, 0.7207], ["P", 0.0971, 0.0567, 0.7597], ["O", 0.5496, 0.9923, 0.843], ["O", 0.6059, 0.5375, 0.7576], ["O", 0.1042, 0.4408, 0.6411], ["O", 0.0097, 0.2078, 0.8383], ["O", 0.2056, 0.3655, 0.9605], ["O", 0.2179, 0.7118, 0.6414], ["O", 0.3016, 0.7265, 0.7553], ["O", 0.2367, 0.1009, 0.7441], ["O", 0.6487, 0.3384, 0.8815], ["P", 0.2263, 0.7257, 0.7293], ["O", 0.8821, 0.8806, 0.9169], ["O", 0.6196, 0.7894, 0.844], ["O", 0.5418, 0.2158, 0.8384], ["O", 0.697, 0.9642, 0.9223], ["O", 0.6487, 0.754, 0.8949], ["O", 0.9198, 0.8842, 0.6511], ["O", 0.8561, 0.7184, 0.6104], ["O", 0.1943, 0.1956, 0.9259], ["O", 0.0035, 0.9874, 0.6075], ["O", 0.414, 0.6084, 0.7807], ["O", 0.9364, 0.8316, 0.8633], ["O", 0.5298, 0.4946, 0.9627], ["O", 0.2433, 0.7644, 0.8147], ["P", 0.2562, 0.3138, 0.7894], ["P", 0.4553, 0.3077, 0.6215], ["O", 0.5534, 0.9877, 0.9612], ["O", 0.8151, 0.1151, 0.9634], ["O", 0.6041, 0.0797, 0.7499], ["O", 0.1957, 0.1018, 0.6935], ["O", 0.9969, 0.9121, 0.7638], ["P", 0.1812, 0.0721, 0.9446], ["P", 0.1551, 0.6679, 0.9521], ["P", 0.8734, 0.8574, 0.622], ["O", 0.0725, 0.4597, 0.8239], ["O", 0.8009, 0.3465, 0.9213], ["O", 0.1639, 0.8472, 0.6073], ["O", 0.9721, 0.4581, 0.688], ["O", 0.3964, 0.3329, 0.7824], ["O", 0.4299, 0.5916, 0.8733], ["P", 0.7612, 0.4326, 0.9057], ["O", 0.4508, 0.2451, 0.7143], ["O", 0.155, 0.3013, 0.6075], ["O", 0.1948, 0.3719, 0.7664], ["O", 0.7831, 0.2536, 0.8514], ["Y", 0.1673, 0.0805, 0.6492], ["Y", 0.7803, 0.0437, 0.8364], ["Y", 0.0386, 0.7852, 0.8993], ["O", 0.1888, 0.4162, 0.8644], ["O", 0.4153, 0.9107, 0.6119], ["O", 0.1759, 0.9691, 0.9244], ["O", 0.9025, 0.2331, 0.6134]]}, "structure_after_r2scan": {"lattice_angstrom": [[9.567, 5.524, 0.0], [-9.567, 5.524, 0.0], [0.0, 0.0, 48.949]], "sites_fractional": [["Ga", 0.0007, 0.5054, 0.5711], ["Ga", 0.1643, 0.8343, 0.5701], ["Ga", 0.0034, 0.0023, 0.5704], ["Ga", 0.1688, 0.3342, 0.5709], ["Ga", 0.3314, 0.6623, 0.5713], ["Ga", 0.3312, 0.1658, 0.5697], ["Ga", 0.4982, 0.4949, 0.5729], ["Ga", 0.6771, 0.837, 0.5761], ["Ga", 0.489, 0.9896, 0.5763], ["Ga", 0.6556, 0.3289, 0.5762], ["Ga", 0.8348, 0.6706, 0.5742], ["Ga", 0.8426, 0.1752, 0.576], ["N", 0.1692, 0.67, 0.5582], ["N", 0.3353, 0.9997, 0.5592], ["N", 0.1663, 0.1675, 0.558], ["N", 0.3357, 0.4988, 0.5589], ["N", 0.5046, 0.8317, 0.5626], ["N", 0.5003, 0.332, 0.5583], ["N", 0.6653, 0.6663, 0.5613], ["N", 0.835, 0.007, 0.5606], ["N", 0.6644, 0.1623, 0.5649], ["N", 0.8267, 0.4973, 0.5622], ["N", 0.9982, 0.8323, 0.5582], ["N", 0.0015, 0.3384, 0.5596], ["Ga", 0.1671, 0.6671, 0.5191], ["Ga", 0.3344, 0.0, 0.5197], ["Ga", 0.1665, 0.1667, 0.5189], ["Ga", 0.3342, 0.4996, 0.5196], ["Ga", 0.5018, 0.8339, 0.5213], ["Ga", 0.5009, 0.3339, 0.5195], ["Ga", 0.6664, 0.6669, 0.521], ["Ga", 0.8328, 0.0012, 0.5207], ["Ga", 0.6663, 0.1661, 0.5221], ["Ga", 0.8311, 0.4995, 0.5211], ["Ga", 0.9993, 0.8327, 0.5193], ["Ga", 0.9997, 0.3334, 0.5199], ["N", 0.0, 0.5, 0.5071], ["N", 0.1667, 0.8333, 0.5071], ["N", 0.0, 0.0, 0.5071], ["N", 0.1667, 0.3333, 0.5071], ["N", 0.3333, 0.6667, 0.5071], ["N", 0.3333, 0.1667, 0.5071], ["N", 0.5, 0.5, 0.5071], ["N", 0.6667, 0.8333, 0.5071], ["N", 0.5, 0.0, 0.5071], ["N", 0.6667, 0.3333, 0.5071], ["N", 0.8333, 0.6667, 0.5071], ["N", 0.8333, 0.1667, 0.5071], ["Ga", 0.0, 0.5, 0.4671], ["Ga", 0.1667, 0.8333, 0.4671], ["Ga", 0.0, 0.0, 0.4671], ["Ga", 0.1667, 0.3333, 0.4671], ["Ga", 0.3333, 0.6667, 0.4671], ["Ga", 0.3333, 0.1667, 0.4671], ["Ga", 0.5, 0.5, 0.4671], ["Ga", 0.6667, 0.8333, 0.4671], ["Ga", 0.5, 0.0, 0.4671], ["Ga", 0.6667, 0.3333, 0.4671], ["Ga", 0.8333, 0.6667, 0.4671], ["Ga", 0.8333, 0.1667, 0.4671], ["N", 0.1667, 0.6667, 0.454], ["N", 0.3333, 1.0, 0.454], ["N", 0.1667, 0.1667, 0.454], ["N", 0.3333, 0.5, 0.454], ["N", 0.5, 0.8333, 0.454], ["N", 0.5, 0.3333, 0.454], ["N", 0.6667, 0.6667, 0.454], ["N", 0.8333, 1.0, 0.454], ["N", 0.6667, 0.1667, 0.454], ["N", 0.8333, 0.5, 0.454], ["N", 0.0, 0.8333, 0.454], ["N", 1.0, 0.3333, 0.454], ["Ga", 0.1667, 0.6667, 0.414], ["Ga", 0.3333, 1.0, 0.414], ["Ga", 0.1667, 0.1667, 0.414], ["Ga", 0.3333, 0.5, 0.414], ["Ga", 0.5, 0.8333, 0.414], ["Ga", 0.5, 0.3333, 0.414], ["Ga", 0.6667, 0.6667, 0.414], ["Ga", 0.8333, 1.0, 0.414], ["Ga", 0.6667, 0.1667, 0.414], ["Ga", 0.8333, 0.5, 0.414], ["Ga", 0.0, 0.8333, 0.414], ["Ga", 1.0, 0.3333, 0.414], ["N", 0.0, 0.5, 0.4009], ["N", 0.1667, 0.8333, 0.4009], ["N", 0.0, 0.0, 0.4009], ["N", 0.1667, 0.3333, 0.4009], ["N", 0.3333, 0.6667, 0.4009], ["N", 0.3333, 0.1667, 0.4009], ["N", 0.5, 0.5, 0.4009], ["N", 0.6667, 0.8333, 0.4009], ["N", 0.5, 0.0, 0.4009], ["N", 0.6667, 0.3333, 0.4009], ["N", 0.8333, 0.6667, 0.4009], ["N", 0.8333, 0.1667, 0.4009], ["Ga", 0.0, 0.5, 0.361], ["Ga", 0.1667, 0.8333, 0.361], ["Ga", 0.0, 0.0, 0.361], ["Ga", 0.1667, 0.3333, 0.361], ["Ga", 0.3333, 0.6667, 0.361], ["Ga", 0.3333, 0.1667, 0.361], ["Ga", 0.5, 0.5, 0.361], ["Ga", 0.6667, 0.8333, 0.361], ["Ga", 0.5, 0.0, 0.361], ["Ga", 0.6667, 0.3333, 0.361], ["Ga", 0.8333, 0.6667, 0.361], ["Ga", 0.8333, 0.1667, 0.361], ["N", 0.1667, 0.6667, 0.3479], ["N", 0.3333, 1.0, 0.3479], ["N", 0.1667, 0.1667, 0.3479], ["N", 0.3333, 0.5, 0.3479], ["N", 0.5, 0.8333, 0.3479], ["N", 0.5, 0.3333, 0.3479], ["N", 0.6667, 0.6667, 0.3479], ["N", 0.8333, 1.0, 0.3479], ["N", 0.6667, 0.1667, 0.3479], ["N", 0.8333, 0.5, 0.3479], ["N", 0.0, 0.8333, 0.3479], ["N", 1.0, 0.3333, 0.3479], ["H", 0.3333, 1.0, 0.327], ["H", 0.1667, 0.1667, 0.327], ["H", 0.3333, 0.5, 0.327], ["H", 0.5, 0.8333, 0.327], ["H", 0.6667, 0.6667, 0.327], ["H", 0.6667, 0.1667, 0.327], ["H", 0.8333, 0.5, 0.327], ["H", 0.0, 0.8333, 0.327], ["H", 1.0, 0.3333, 0.327], ["Ga", 0.0017, 0.5014, 0.0005], ["Ga", 0.165, 0.829, 0.0019], ["Ga", 0.0046, 0.0027, 0.9997], ["Ga", 0.1687, 0.3357, 0.9981], ["Ga", 0.3287, 0.6682, 0.9989], ["Ga", 0.3317, 0.1643, 0.9999], ["Ga", 0.4986, 0.4984, 0.0005], ["Ga", 0.6674, 0.8308, 0.0025], ["Ga", 0.5029, 0.9975, 0.9988], ["Ga", 0.6654, 0.3326, 0.0022], ["Ga", 0.8325, 0.6633, 0.9996], ["Ga", 0.8333, 0.1636, 0.0006], ["N", 0.1662, 0.6645, 0.0153], ["N", 0.3363, 0.9983, 0.0122], ["N", 0.1687, 0.1708, 0.0131], ["N", 0.3338, 0.5028, 0.0119], ["N", 0.4979, 0.8306, 0.0132], ["N", 0.4955, 0.3302, 0.0139], ["N", 0.6669, 0.6641, 0.0135], ["N", 0.8376, 0.999, 0.0138], ["N", 0.6665, 0.1657, 0.013], ["N", 0.8347, 0.4993, 0.0137], ["N", 0.9971, 0.8322, 0.0126], ["N", 0.0003, 0.3316, 0.0118], ["Ga", 0.167, 0.6662, 0.0538], ["Ga", 0.3346, 0.0001, 0.0526], ["Ga", 0.1671, 0.1679, 0.0527], ["Ga", 0.3332, 0.5008, 0.0523], ["Ga", 0.4986, 0.8326, 0.0529], ["Ga", 0.4987, 0.3327, 0.0533], ["Ga", 0.667, 0.6662, 0.0532], ["Ga", 0.8347, 0.0001, 0.0532], ["Ga", 0.6663, 0.1661, 0.053], ["Ga", 0.8343, 0.5006, 0.0532], ["Ga", 0.9989, 0.8331, 0.0527], ["Ga", 0.0006, 0.3333, 0.0524], ["N", 0.0, 0.5, 0.0661], ["N", 0.1667, 0.8333, 0.0661], ["N", 0.0, 0.0, 0.0661], ["N", 0.1667, 0.3333, 0.0661], ["N", 0.3333, 0.6667, 0.0661], ["N", 0.3333, 0.1667, 0.0661], ["N", 0.5, 0.5, 0.0661], ["N", 0.6667, 0.8333, 0.0661], ["N", 0.5, 0.0, 0.0661], ["N", 0.6667, 0.3333, 0.0661], ["N", 0.8333, 0.6667, 0.0661], ["N", 0.8333, 0.1667, 0.0661], ["Ga", 0.0, 0.5, 0.1061], ["Ga", 0.1667, 0.8333, 0.1061], ["Ga", 0.0, 0.0, 0.1061], ["Ga", 0.1667, 0.3333, 0.1061], ["Ga", 0.3333, 0.6667, 0.1061], ["Ga", 0.3333, 0.1667, 0.1061], ["Ga", 0.5, 0.5, 0.1061], ["Ga", 0.6667, 0.8333, 0.1061], ["Ga", 0.5, 0.0, 0.1061], ["Ga", 0.6667, 0.3333, 0.1061], ["Ga", 0.8333, 0.6667, 0.1061], ["Ga", 0.8333, 0.1667, 0.1061], ["N", 0.1667, 0.6667, 0.1192], ["N", 0.3333, 1.0, 0.1192], ["N", 0.1667, 0.1667, 0.1192], ["N", 0.3333, 0.5, 0.1192], ["N", 0.5, 0.8333, 0.1192], ["N", 0.5, 0.3333, 0.1192], ["N", 0.6667, 0.6667, 0.1192], ["N", 0.8333, 1.0, 0.1192], ["N", 0.6667, 0.1667, 0.1192], ["N", 0.8333, 0.5, 0.1192], ["N", 0.0, 0.8333, 0.1192], ["N", 1.0, 0.3333, 0.1192], ["Ga", 0.1667, 0.6667, 0.1592], ["Ga", 0.3333, 1.0, 0.1592], ["Ga", 0.1667, 0.1667, 0.1592], ["Ga", 0.3333, 0.5, 0.1592], ["Ga", 0.5, 0.8333, 0.1592], ["Ga", 0.5, 0.3333, 0.1592], ["Ga", 0.6667, 0.6667, 0.1592], ["Ga", 0.8333, 1.0, 0.1592], ["Ga", 0.6667, 0.1667, 0.1592], ["Ga", 0.8333, 0.5, 0.1592], ["Ga", 0.0, 0.8333, 0.1592], ["Ga", 1.0, 0.3333, 0.1592], ["N", 0.0, 0.5, 0.1723], ["N", 0.1667, 0.8333, 0.1723], ["N", 0.0, 0.0, 0.1723], ["N", 0.1667, 0.3333, 0.1723], ["N", 0.3333, 0.6667, 0.1723], ["N", 0.3333, 0.1667, 0.1723], ["N", 0.5, 0.5, 0.1723], ["N", 0.6667, 0.8333, 0.1723], ["N", 0.5, 0.0, 0.1723], ["N", 0.6667, 0.3333, 0.1723], ["N", 0.8333, 0.6667, 0.1723], ["N", 0.8333, 0.1667, 0.1723], ["Ga", 0.0, 0.5, 0.2122], ["Ga", 0.1667, 0.8333, 0.2122], ["Ga", 0.0, 0.0, 0.2122], ["Ga", 0.1667, 0.3333, 0.2122], ["Ga", 0.3333, 0.6667, 0.2122], ["Ga", 0.3333, 0.1667, 0.2122], ["Ga", 0.5, 0.5, 0.2122], ["Ga", 0.6667, 0.8333, 0.2122], ["Ga", 0.5, 0.0, 0.2122], ["Ga", 0.6667, 0.3333, 0.2122], ["Ga", 0.8333, 0.6667, 0.2122], ["Ga", 0.8333, 0.1667, 0.2122], ["N", 0.1667, 0.6667, 0.2253], ["N", 0.3333, 1.0, 0.2253], ["N", 0.1667, 0.1667, 0.2253], ["N", 0.3333, 0.5, 0.2253], ["N", 0.5, 0.8333, 0.2253], ["N", 0.5, 0.3333, 0.2253], ["N", 0.6667, 0.6667, 0.2253], ["N", 0.8333, 1.0, 0.2253], ["N", 0.6667, 0.1667, 0.2253], ["N", 0.8333, 0.5, 0.2253], ["N", 0.0, 0.8333, 0.2253], ["N", 1.0, 0.3333, 0.2253], ["H", 0.3333, 1.0, 0.2461], ["H", 0.1667, 0.1667, 0.2461], ["H", 0.3333, 0.5, 0.2461], ["H", 0.5, 0.8333, 0.2461], ["H", 0.6667, 0.6667, 0.2461], ["H", 0.6667, 0.1667, 0.2461], ["H", 0.8333, 0.5, 0.2461], ["H", 0.0, 0.8333, 0.2461], ["H", 1.0, 0.3333, 0.2461], ["O", 0.0402, 0.198, 0.6518], ["O", 0.3286, 0.1759, 0.6069], ["O", 0.1428, 0.2278, 0.7866], ["P", 0.6752, 0.5718, 0.8317], ["O", 0.8973, 0.9567, 0.825], ["P", 0.9254, 0.8482, 0.8353], ["O", 0.6446, 0.469, 0.9223], ["O", 0.1375, 0.6808, 0.9221], ["P", 0.6792, 0.9855, 0.9539], ["O", 0.8051, 0.7012, 0.821], ["O", 0.6709, 0.8513, 0.9652], ["O", 0.4755, 0.8382, 0.7837], ["P", 0.6539, 0.4849, 0.9539], ["O", 0.2702, 0.4434, 0.9121], ["P", 0.46, 0.0618, 0.8292], ["O", 0.0025, 0.3777, 0.7217], ["P", 0.5697, 0.7017, 0.8677], ["O", 0.8552, 0.5625, 0.8934], ["P", 0.0875, 0.3864, 0.8364], ["O", 0.4363, 0.6995, 0.7379], ["P", 0.5517, 0.4726, 0.7772], ["O", 0.695, 0.0552, 0.7954], ["O", 0.3064, 0.0115, 0.8373], ["O", 0.4066, 0.2833, 0.6504], ["O", 0.2821, 0.9613, 0.6507], ["O", 0.2923, 0.6834, 0.9622], ["O", 0.627, 0.5958, 0.8604], ["P", 0.0931, 0.3276, 0.736], ["O", 0.2129, 0.8686, 0.7246], ["O", 0.8108, 0.0105, 0.8793], ["O", 0.6495, 0.3542, 0.9655], ["O", 0.2241, 0.4132, 0.8173], ["O", 0.0092, 0.6086, 0.7346], ["O", 0.5906, 0.3059, 0.6125], ["P", 0.1875, 0.8427, 0.8365], ["P", 0.3865, 0.711, 0.7646], ["P", 0.1529, 0.3194, 0.9314], ["O", 0.1875, 0.6278, 0.7089], ["O", 0.7907, 0.6185, 0.9622], ["O", 0.027, 0.5532, 0.6079], ["P", 0.0411, 0.2835, 0.6285], ["O", 0.0473, 0.0287, 0.9628], ["O", 0.7405, 0.8625, 0.6126], ["O", 0.1382, 0.7916, 0.9657], ["O", 0.3503, 0.3494, 0.8716], ["O", 0.2766, 0.5957, 0.6066], ["P", 0.6682, 0.3175, 0.8508], ["P", 0.299, 0.4411, 0.8803], ["O", 0.3096, 0.1367, 0.9627], ["P", 0.0217, 0.5238, 0.7093], ["O", 0.4658, 0.0513, 0.7977], ["P", 0.5643, 0.0078, 0.7788], ["O", 0.0117, 0.2765, 0.9228], ["O", 0.0618, 0.8594, 0.8231], ["P", 0.2779, 0.2296, 0.7167], ["P", 0.7731, 0.9184, 0.9033], ["O", 0.4704, 0.4458, 0.6093], ["O", 0.5895, 0.3642, 0.7791], ["P", 0.1545, 0.5767, 0.624], ["O", 0.0007, 0.1741, 0.7445], ["O", 0.03, 0.5298, 0.9637], ["P", 0.2763, 0.8704, 0.6279], ["O", 0.1542, 0.8055, 0.8661], ["O", 0.5539, 0.5207, 0.8126], ["O", 0.7267, 0.4655, 0.8365], ["O", 0.2101, 0.3415, 0.7174], ["P", 0.0866, 0.1148, 0.7643], ["O", 0.536, 0.0069, 0.8449], ["O", 0.6116, 0.6041, 0.7626], ["O", 0.1017, 0.4421, 0.6418], ["O", 0.9936, 0.2322, 0.8377], ["O", 0.2005, 0.3691, 0.9609], ["O", 0.2149, 0.7126, 0.6418], ["O", 0.2374, 0.71, 0.7603], ["O", 0.2142, 0.1483, 0.7447], ["O", 0.6322, 0.3434, 0.8801], ["P", 0.1776, 0.7296, 0.7329], ["O", 0.872, 0.8873, 0.9177], ["O", 0.602, 0.8003, 0.8452], ["O", 0.5242, 0.2261, 0.8362], ["O", 0.6904, 0.9738, 0.9225], ["O", 0.6383, 0.7643, 0.8957], ["O", 0.9215, 0.8859, 0.6512], ["O", 0.8569, 0.7204, 0.6104], ["O", 0.1959, 0.2031, 0.9263], ["O", 0.004, 0.9899, 0.6076], ["O", 0.3429, 0.5905, 0.7861], ["O", 0.9145, 0.8197, 0.8653], ["O", 0.5269, 0.496, 0.963], ["O", 0.2364, 0.7733, 0.8182], ["P", 0.2568, 0.4175, 0.7864], ["P", 0.455, 0.3081, 0.6215], ["O", 0.5475, 0.9921, 0.9615], ["O", 0.8093, 0.1179, 0.9639], ["O", 0.5607, 0.0449, 0.7506], ["O", 0.1922, 0.1311, 0.6941], ["O", 0.9994, 0.9695, 0.771], ["P", 0.1775, 0.0765, 0.9445], ["P", 0.1513, 0.67, 0.9521], ["P", 0.8753, 0.8597, 0.6222], ["O", 0.0402, 0.4825, 0.8284], ["O", 0.7742, 0.3281, 0.9194], ["O", 0.1619, 0.847, 0.6074], ["O", 0.9376, 0.4942, 0.6851], ["O", 0.3761, 0.3925, 0.7773], ["O", 0.4139, 0.6057, 0.8754], ["P", 0.7459, 0.4253, 0.9049], ["O", 0.4281, 0.3138, 0.7166], ["O", 0.1548, 0.305, 0.6079], ["O", 0.1544, 0.4208, 0.7619], ["O", 0.7664, 0.2662, 0.8484], ["Y", 0.1682, 0.0857, 0.6518], ["Y", 0.7719, 0.059, 0.8373], ["Y", 0.0233, 0.7825, 0.9008], ["O", 0.1702, 0.4327, 0.8658], ["O", 0.4125, 0.9116, 0.6121], ["O", 0.1677, 0.9711, 0.9244], ["O", 0.9023, 0.2359, 0.6132]]}, "definitions": "The barrier for holes is the channel's valence edge less the insulator's, and that for electrons is the insulator's conduction edge less the channel's. By our own rule, the glass's valence edge passes over one filled level for every 20 anions, which in oxides usually puts it 0.2 to 0.7 eV under the highest, and with nitrogen can put it further. Its conduction edge passes over up to as many empty levels that are spread over fewer than ten atoms.", "run_times": ["r²SCAN and HSE06 on the channel's crystal (4 atoms): 11 s on 16 vCPUs (Intel Xeon).", "melt, quench and vibrations of the glass with PET-MAD, 6 runs (109 atoms): 833 to 933 s each on 4 vCPUs (Intel Xeon).", "r²SCAN relaxation of the glass in the DFT code, 6 runs (109 atoms): 561 to 1,799 s each on 16 vCPUs (AMD EPYC, Intel Xeon).", "levels of the glass in the DFT code, once with HSE06 and twice with dielectric-dependent PBE0, 6 runs (109 atoms): 258 to 382 s each on 16 vCPUs (AMD EPYC, Intel Xeon).", "melt and quench of the insulator on the channel with PET-MAD, 10 runs (286 atoms): 1,004 to 1,960 s each on 16 vCPUs (AMD EPYC, Intel Xeon).", "r²SCAN relaxation of the stack in the DFT code, 10 runs (376 atoms): 551 to 1,233 s each on 16 vCPUs (AMD EPYC, Intel Xeon)."]}